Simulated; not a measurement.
{"formula": "K3SmAs2S8", "space_group": "C2/c", "property": "an insulator's quasiparticle gap, as photoemission measures it", "method": {"name": "G₀W₀, starting from the crystal as relaxed in r²SCAN+rVV10", "program": "dft", "settings": {"start": "PBE"}, "as_run": ["G₀W₀ from PBE, by the DFT code, on the structure that r²SCAN+rVV10 relaxed in the DFT code, with the screening's full dependence on frequency and without spin–orbit coupling or phonons."], "by_quantity": ["band gap, least direct gap: G₀W₀ from PBE"], "in_general": "One step of many-body perturbation theory corrects a starting functional's band edges for screened exchange and correlation. Excitons, phonons and spin–orbit coupling, which usually lower absorption edges, are left out. Started from r²SCAN it averaged 0.1 eV above 24 simple solids' measured gaps, and started from HSE06 0.3, scattering by 0.2. From r²SCAN, shallow filled d levels left gaps too narrow, by 1.4 eV in CuCl and 0.5 in ZnO, probably partly because our basis is incomplete. The DFT code calculates the quasiparticle levels. Our own scripts extrapolate them in plane waves and k-points, interpolate the corrections onto the crystal's denser bands, and for heavy atoms may estimate spin–orbit coupling from its effect in r²SCAN.", "caveats": ["One step of GW depends on its start. From PBE it usually leaves gaps too narrow, most with shallow filled d levels, or where it more than doubles PBE's gap.", "Our PAW files hold the 4f electrons of Sm in the core, as those of a trivalent ion, so its 4f moments and levels are left out unless a method treats that shell by name."]}, "notes": ["G₀W₀ from PBE, by the DFT code, on the structure that r²SCAN+rVV10 relaxed in the DFT code, with the screening's full dependence on frequency and without spin–orbit coupling or phonons.", "The 4f electrons of Sm are held in the core, so this is the gap between the other bands, and any 4f level inside it is missed. There is no harder PAW file with that core, so every run has the usual one for Sm."], "values": {"band_gap_by_G₀W₀_from_PBE_in_eV": 3.28, "least_direct_gap_by_G₀W₀_from_PBE_in_eV": 3.43, "excess_of_the_least_direct_gap_over_the_band_gap_by_G₀W₀_from_PBE_in_eV": 0.15}, "structure": {"cell": {"a": 10.365, "b": 18.595, "c": 8.753, "beta": 116.46}, "sites": [["K", "4a", 0, 0, 0], ["K", "4e", 0, 0.2362, 0.25], ["K", "4e", 0, 0.4957, 0.25], ["Sm", "4e", 0, 0.7435, 0.25], ["As", "8f", 0.219, 0.3785, 0.1047], ["S", "8f", 0.0118, 0.3576, 0.5161], ["S", "8f", 0.1833, 0.1755, 0.6488], ["S", "8f", 0.2005, 0.1714, 0.0618], ["S", "8f", 0.2456, 0.0085, 0.872]], "relaxed_in": "r²SCAN+rVV10", "starting_structure": "a measured one from the Crystallography Open Database"}, "notes_on_the_results": {"notes": ["Band gap by G₀W₀: 3.28 eV, indirect, from the zone-boundary point k = (0, 1, 0) to Γ. The least direct gap is 3.43 eV, at the zone-boundary point k = (0, 1, 0). Here k is in the reciprocal axes of the conventional cell.", "In PBE, G₀W₀'s two edge states lie 1.70 eV apart. With bare exact exchange in place of PBE's exchange and correlation they would lie 8.8 eV apart, so screening takes back 5.5 eV. The quasiparticles' weights Z are 0.75 at the top and 0.78 at the bottom.", "Convergence: 8 k-points, with the screening and the empty bands cut off at 100 eV, give an unconverged 3.27 eV. Extrapolating the mesh, from 4 and 8 points, changes that by +0.01 eV. Extrapolating the basis, by runs with harder PAW files and cutoffs of up to 260 eV on a coarser mesh, and by a remainder that is fitted to higher cutoffs in small cells, changes it by 0.00 eV. The numerical error is about ±0.06 eV, mostly from the basis."], "on_the_method": {"caveats": ["The numerical error is about ±0.06 eV, mostly from the basis."], "uncertainty_of_the_calculation": {"band gap": "0.06 eV"}}}, "run_times": {"this_calculation": ["G₀W₀@PBE quasiparticle energies with their ground state, 4 runs (28 atoms): from 90 s (1 k-point, 1,961 bands, 105 eV screening cutoff) to 40 min (2×2×2 k-mesh, 1,831 bands, 100 eV screening cutoff) on 16 vCPUs, summing to 57 min.", "G₀W₀@PBE quasiparticle energies with their ground state (28 atoms, 1 k-point, 1,831 bands, 100 eV screening cutoff): 5.4 min on 4 vCPUs (AMD EPYC).", "G₀W₀@PBE quasiparticle energies with their ground state (28 atoms, 1 k-point, 7,305 bands, 260 eV screening cutoff): 18 min on 60 vCPUs (AMD EPYC).", "r²SCAN+rVV10 single point with band energies (28 atoms, 16 k-points, bands at 1 k-point): 6 s on 16 vCPUs (AMD EPYC).", "Together these used 34 vCPU-hours."]}}